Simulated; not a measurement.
{"series": "W in place of Ni at the grain boundaries of NiSi (MnP type)", "what_changes": "the boundary", "about": "These values are gathered from the members' own records, and the series may have further members that aren't given here. A pair of members is compared in the methods that have both. The methods disagree on it if two put it in opposite orders, each by more than any stated margin, and it's otherwise too close to tell if one is within that margin. Signs are counted likewise. A percentage is null where the mean size is within the margin. Agreement between methods doesn't show that they're right.", "quantities": [{"quantity": "segregation energy, in eV: the guest's lowest form at the boundary less its lowest in the bulk, so negative where it's bound", "methods_and_checks": ["r²SCAN relaxations, from a learned potential's search, with the other methods as single points on those structures, scaled to their own lattices. They're at 0 K, with one guest in a small periodic cell. A guest is kept to its named sort of site, in the bulk too, though it may prefer another. In our tests on 6 cases in conducting compounds, twice the area moved the lowest segregation energy by 0.03 eV on average (3% of the mean size, and at most 0.05 eV), and the change in the work of separation by 0.02 eV on average (2% of the mean size, and at most 0.03 eV). Harder searches on other potentials found a form over 0.05 eV lower, in the bulk or at the boundary, in 1 of 20 random cases, and on the faces in 1 of 20. The wider cells were of NiAl, RuAl and TiN, the searches were in those, ZrN and TaN, and neither had a silicide or an antisite. Too few measurements could be compared to pass or fail our segregation energies in conducting compounds. Against the only one, a loosely measured free energy in NiAl, r²SCAN bound the guest too strongly, by 438% of the measured size."], "members": [{"member": "(011) twin boundary", "r²SCAN": -0.16, "PBEsol": -0.15, "RPBE": -0.15}, {"member": "(101) twin boundary", "r²SCAN": -0.21, "PBEsol": -0.29, "RPBE": -0.15}, {"member": "(110) twin boundary", "r²SCAN": -0.42, "PBEsol": -0.41, "RPBE": -0.4}], "agreement": {"margin": 0.05, "all methods": {"on_each_member's_sign": {"agree": 3, "disagree": 0}, "on_each_pair's_order": {"agree": 2, "disagree": 0, "too_close_to_tell": 1}}, "PBEsol against r²SCAN": {"on_each_member's_sign": {"agree": 3, "disagree": 0}, "on_each_pair's_order": {"agree": 2, "disagree": 0, "too_close_to_tell": 1}, "mean_difference": -0.02, "mean_absolute_difference_as_percent_of_the_mean_size": 12.7, "mean_absolute_difference_in_changes_between_members_as_percent_of_their_mean_size": 34.6}, "RPBE against r²SCAN": {"on_each_member's_sign": {"agree": 3, "disagree": 0}, "on_each_pair's_order": {"agree": 2, "disagree": 0, "too_close_to_tell": 1}, "mean_difference": 0.03, "mean_absolute_difference_as_percent_of_the_mean_size": 11.4, "mean_absolute_difference_in_changes_between_members_as_percent_of_their_mean_size": 19.2}}}, {"quantity": "change in the ideal work of separation, in eV for each guest, when the boundary is parted into two free faces, with the guest in its lowest form on or just under either face", "methods_and_checks": ["r²SCAN relaxations, from a learned potential's search, with the other methods as single points on those structures, scaled to their own lattices. They're at 0 K, with one guest in a small periodic cell. A guest is kept to its named sort of site, in the bulk too, though it may prefer another. In our tests on 6 cases in conducting compounds, twice the area moved the lowest segregation energy by 0.03 eV on average (3% of the mean size, and at most 0.05 eV), and the change in the work of separation by 0.02 eV on average (2% of the mean size, and at most 0.03 eV). Harder searches on other potentials found a form over 0.05 eV lower, in the bulk or at the boundary, in 1 of 20 random cases, and on the faces in 1 of 20. The wider cells were of NiAl, RuAl and TiN, the searches were in those, ZrN and TaN, and neither had a silicide or an antisite. Too few measurements could be compared to pass or fail our changes to cohesion in conducting compounds. r²SCAN had the right sign for 0 of 2 guests that mechanical tests find to strengthen NiAl's boundaries, or for 2 of 2 with the guest left where the cut finds it. No other compound was checked."], "members": [{"member": "(011) twin boundary", "r²SCAN": -0.09, "PBEsol": -0.07, "RPBE": 0.09}, {"member": "(101) twin boundary", "note": "So its faces are metastable, and the value of a guest that disturbs them is unsure by up to about 1.3 eV.", "r²SCAN": -1.09, "PBEsol": -0.96, "RPBE": -0.86}, {"member": "(110) twin boundary", "note": "So its faces are metastable, and the value of a guest that disturbs them is unsure by up to about 0.3 eV.", "r²SCAN": 0.02, "PBEsol": 0.01, "RPBE": 0.16}], "agreement": {"margin": 0.05, "all methods": {"on_each_member's_sign": {"agree": 1, "disagree": 1, "too_close_to_tell": 1}, "on_each_pair's_order": {"agree": 3, "disagree": 0}}, "PBEsol against r²SCAN": {"on_each_member's_sign": {"agree": 2, "disagree": 0, "too_close_to_tell": 1}, "on_each_pair's_order": {"agree": 3, "disagree": 0}, "mean_difference": 0.0467, "mean_absolute_difference_as_percent_of_the_mean_size": 13.3, "mean_absolute_difference_in_changes_between_members_as_percent_of_their_mean_size": 12.6}, "RPBE against r²SCAN": {"on_each_member's_sign": {"agree": 1, "disagree": 1, "too_close_to_tell": 1}, "on_each_pair's_order": {"agree": 3, "disagree": 0}, "mean_difference": 0.183, "mean_absolute_difference_as_percent_of_the_mean_size": 45.8, "mean_absolute_difference_in_changes_between_members_as_percent_of_their_mean_size": 8.1}}}]}